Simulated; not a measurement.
{"formula": "Fr2NaMoCl6", "space_group": "Fm-3m", "property": "altermagnetism and spin splitting", "method": {"name": "r²SCAN+U+rVV10 (U = 2.7 eV on Mo)", "program": "dft", "known_error": "Its classing of a given order agreed with a second analysis for all 137 antiferromagnets in our tests, so it is as sure as the calculated order and structure."}, "notes": ["The values leave out spin–orbit coupling.", "The remaining notes are on the crystal's structure and ground state.", "Nearly all the compounds of Fr from which the hull is built are copies of like elements' compounds, so a missing competing phase is likelier than usual.", "r²SCAN+U+rVV10 can choose the wrong magnetic order, or give one to a crystal that really has none."], "caution": "The crystal's structure or ground state is in some doubt; see the notes after the results.", "values": {"is_altermagnet": false, "largest_spin_moment_within_a_sphere_μB": 2.15}, "structure": {"cell": {"a": 10.448}, "sites": [["Fr", "8c", 0.25, 0.25, 0.25], ["Na", "4a", 0, 0, 0], ["Mo", "4b", 0.5, 0.5, 0.5], ["Cl", "24e", 0.2629, 0, 0]], "relaxed_in": "r²SCAN+U+rVV10 (U = 2.7 eV on Mo)", "starting_structure": "a guess, made by putting other elements into another crystal's structure, with its cell estimated from like compounds, by learned potentials and a fit to DFT's volumes"}, "ground_state": {"method": "r²SCAN+U+rVV10", "program": "dft", "energy_above_hull_meV_per_atom": 0, "magnetic_order": "antiferromagnetic"}, "notes_on_the_results": {"notes": ["In the calculated order, spins are opposed in 2/3 of the Mo–Mo pairs at 7.39 Å and in none at 10.45 Å. The real crystal's pattern can be another.", "It isn't an altermagnet, since a translation takes one spin's atoms to the other's, which makes the two spins' bands the same at every k-point. None of the orders that were searched is one.", "The remaining notes are on the crystal's structure and ground state.", "The spins lie 7.4 Å or more apart and hardly couple, so they would be paramagnetic at all but the lowest temperatures.", "The gap in r²SCAN+U+rVV10 may be too narrow, but a U on Mo or W can also open a gap in a crystal that is really a metal."]}}